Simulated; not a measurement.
{"formula": "MnPd4Sn", "space_group": "C2/m", "property": "orbital make-up of the electronic states", "method": {"name": "r²SCAN, with Löwdin's projections of the states", "program": "our DFT code", "known_error": "In our tests on 61 crystals, our DFT code and VASP agreed within 0.05 eV on a centre and 1 point on a share nine times in ten, but another choice of orbitals often changes a share by 10 to 60% of itself, and typically moves a centre by 0.1 eV, or by 0.3 for an early metal's d and 0.7 for a metal's p."}, "notes": ["Our DFT code projects the states on free atoms' orbitals, made orthogonal by Löwdin's method, and our own script averages over energy, so counts and shares are approximate.", "A shell's centre is the mean energy of the middle 80% of its filled states, over all its element's atoms, and its marks are the means around their 10% and 90% points. Its count includes its share of the bonds, so a formally empty shell has one too.", "Energies are from the Fermi level, and states are counted down to −12 eV, or −17 for Sn 5s and Sn 5p. A shell may have gaps between its marks, so its centre is a mean and needn't be a level. Weight in a distant band can pull a mark far out, and the centre too.", "Densities of states are of both spins, and are converged to about 5%, except beside narrow peaks and in dips. Those at the Fermi level are averaged over about 0.1 eV, so beside a steep edge they take in its tail.", "The rest of the states lies in shells that aren't named, such as most elements' outer s, or in no orbital, as between the atoms. Most metals' empty p shells aren't projected on, so their neighbours' counts and shares take in part of that weight.", "These states are calculated without spin–orbit coupling, which would split Sn 5p.", "The remaining notes are on the crystal's structure and ground state.", "r²SCAN can give a metal moments that are too large, or that the real one lacks, and can choose the wrong order."], "caution": "The crystal's structure or ground state is in some doubt; see the notes after the results.", "values": {"filled_shells": {"Mn 3d": {"electrons_per_atom": 5.4, "centre_eV": -3.34, "lower_mark_eV": -4.8, "upper_mark_eV": -1.5}, "Pd 4d": {"electrons_per_atom": 9.4, "centre_eV": -2.92, "lower_mark_eV": -4.8, "upper_mark_eV": -1.2}, "Sn 5s": {"electrons_per_atom": 1.3, "centre_eV": -8.4, "lower_mark_eV": -9.6, "upper_mark_eV": -2.3}, "Sn 5p": {"electrons_per_atom": 2.7, "centre_eV": -4.1, "lower_mark_eV": -6.0, "upper_mark_eV": -0.8}}, "states_at_the_fermi_level_per_eV_per_atom": 0.34, "mean_states_per_eV_per_atom_in_ranges_from_the_fermi_level": {"−1.5 to 0 eV": 0.91, "−0.3 to 0 eV": 0.36, "0 to 0.3 eV": 0.34, "0 to 1.5 eV": 0.39}, "shares_at_the_fermi_level_percent": {"Pd 4d": 42, "Sn 5p": 20, "Mn 3d": 11, "Sn 5s": 4, "the rest": 23}, "states_at_the_fermi_level_per_eV_per_atom_of_its_element": {"Mn 3d": 0.22, "Pd 4d": 0.21, "Sn 5s": 0.08, "Sn 5p": 0.4}}, "structure": {"cell": {"a": 4.704, "b": 8.752, "c": 4.705, "beta": 102.97}, "sites": [["Mn", "2a", 0, 0, 0], ["Pd", "4g", 0, 0.3377, 0], ["Pd", "4h", 0, 0.1607, 0.5], ["Sn", "2d", 0, 0.5, 0.5]], "relaxed_in": "r²SCAN", "starting_structure": "a calculated one from the Alexandria database"}, "ground_state": {"method": "r²SCAN", "program": "our DFT code", "energy_above_hull_meV_per_atom": 50, "magnetic_order": "antiferromagnetic"}, "notes_on_the_results": {"notes": ["Within 1.5 eV of the Fermi level the density of states, per eV and atom and averaged over about 0.1 eV, is highest (1.70) at −1.20 eV. Within 1.5 eV of the Fermi level it is lowest (0.34) at +0.15 eV.", "The remaining notes are on the crystal's structure and ground state.", "In its magnetic order, a distortion strains the crystal by up to 0.5%, which is averaged out in the structure that is given."]}, "run_times": {"this_property": ["Our DFT code, r²SCAN single point with density of states (12 atoms, 336 k-points, 1,680-point k-mesh for the density of states, spin-polarised): 4.2 min on 16 vCPUs (AMD EPYC)."]}}